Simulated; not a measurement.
{"formula": "Fe4GaAl3", "space_group": "Pmmm", "property": "electric field gradients and quadrupole couplings", "method": {"name": "r²SCAN", "program": "dft", "known_error": "In our tests on 74 crystals, none a known magnet or with a U, 83 quadrupole couplings lay typically 10% from the measured ones, but small ones can be far off, and in four salts with nearly degenerate d orbitals Fe's Mössbauer splittings were mostly 1.6 to 3 times too large."}, "notes": ["The gradients are for atoms at rest. Vzz is the tensor's principal value of largest size. A coupling is the size of eQVzz/h, for the isotope's tabulated quadrupole moment Q (Stone, IAEA, INDC(NDS)-0833, 2021). A site's number counts its element's sites in the structure's order.", "The gradients are those of the magnetic state, whose order, uneven filling of the orbitals or slight distortion can give a site a gradient or an asymmetry that the structure's symmetry forbids. Where it makes a site's atoms differ, the largest is given. An NQR line leaves out the hyperfine field of that order, which would split it.", "The remaining notes are on the crystal's structure and ground state.", "r²SCAN can give a metal moments that are too large, or that the real one lacks, and can choose the wrong order."], "caution": "Some of these results are doubtful; see the notes after them.", "structure": {"cell": {"a": 3.732, "b": 3.7, "c": 7.403}, "sites": [["Fe", "1a", 0, 0, 0], ["Fe", "1c", 0, 0, 0.5], ["Fe", "2r", 0, 0.5, 0.2508], ["Ga", "1f", 0.5, 0.5, 0], ["Al", "1h", 0.5, 0.5, 0.5], ["Al", "2s", 0.5, 0, 0.2485]], "relaxed_in": "r²SCAN", "starting_structure": "a calculated one from the Alexandria database"}, "values": {"sites": {"Fe1": {"Vzz_1e21_V_per_m2": -1.77, "asymmetry": 0.48}, "Fe2": {"Vzz_1e21_V_per_m2": 1.45, "asymmetry": 0.17}, "Fe3": {"Vzz_1e21_V_per_m2": 1.36, "asymmetry": 0.72}, "Ga": {"Vzz_1e21_V_per_m2": -2.63, "asymmetry": 0.28, "isotope": "69Ga", "quadrupole_coupling_size_MHz": 10.9, "highest_NQR_line_MHz": 5.51}, "Al1": {"Vzz_1e21_V_per_m2": -0.95, "asymmetry": 0.27, "Vzz_axis": "along a", "isotope": "27Al", "quadrupole_coupling_size_MHz": 3.37, "highest_NQR_line_MHz": 0.996}, "Al2": {"Vzz_1e21_V_per_m2": -1.3, "asymmetry": 0.0, "Vzz_axis": "along a", "isotope": "27Al", "quadrupole_coupling_size_MHz": 4.62, "highest_NQR_line_MHz": 1.39}}}, "ground_state": {"method": "r²SCAN", "program": "dft", "energy_above_hull_meV_per_atom": 0, "magnetic_order": "antiferromagnetic"}, "notes_on_the_results": {"notes": ["By Löwdin's projections, Al1's p orbital along the axis of Vzz holds 0.98 electrons, and the two across it 0.80 each on average; Al2's p orbital along the axis of Vzz holds 0.98 electrons, and the two across it 0.78 each on average. These counts move charge from anions to cations, so they compare only between sites with like neighbours, and to about 0.03 electron. In our tests such counts followed large changes of a gradient, but not always those of about 10%.", "At Fe1, Fe2, Fe3 and Ga, a coarser mesh of k-points may change the gradient by up to a quarter, or by 0.04 × 10²¹ V/m² where it is small.", "The remaining notes are on the crystal's structure and ground state.", "The crystal's relaxation moved far from the starting structure."]}, "run_times": {"this_property": ["r²SCAN single point with electric field gradients, 2 runs (16 atoms, spin-polarised): 21 s (450 k-points) and 42 s (864 k-points) on 16 vCPUs (AMD EPYC).", "r²SCAN single point (16 atoms, 450 k-points, spin-polarised): 28 s on 16 vCPUs (AMD EPYC).", "Together these used 24 vCPU-minutes."]}}